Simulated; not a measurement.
{"series": "Pd on C's site in diamond, at each charge, as a scatterer of heat", "what_changes": "the charge", "about": "These values are gathered from the members' own records, and the series may have further members that aren't given here. A pair of members is compared in the methods that have both. The methods disagree on it if two put it in opposite orders, each by more than any stated margin, and it's otherwise too close to tell if one is within that margin. Signs are counted likewise. A percentage is null where the mean size is within the margin. Agreement between methods doesn't show that they're right.", "quantities": [{"quantity": "the thermal resistivity that 1e20 defects per cm³ add at 300 K, in m K/kW", "methods_and_checks": ["Each value is from VASP's force constants in that method, our T-matrix for one defect, and phono3py's Boltzmann equation, with our own sum over the three lowest branches. HSE06 and PBEsol take part of their force constants from r²SCAN, so the three aren't independent. Scattering by free carriers is left out, and for dopants that give them the measured added resistivity is typically four times r²SCAN's. For other impurities r²SCAN's is typically off by a factor of 1.6, either way. Both missed our pass mark of 1.5. Defects nearly always lower the conductivity, so the tally of signs says little here."], "members": [{"member": "a charge of +2", "r²SCAN": 1.46, "HSE06": 1.35, "PBEsol": 1.45}, {"member": "a charge of +1", "note": "It's rough in every method, for a reason that its own record gives.", "r²SCAN": 2.04, "HSE06": 1.92, "PBEsol": 2.24}, {"member": "a charge of −1", "r²SCAN": 1.59, "HSE06": 1.47, "PBEsol": 1.57}], "agreement": {"all methods": {"on_each_member's_sign": {"agree": 3, "disagree": 0}, "on_each_pair's_order": {"agree": 3, "disagree": 0}}, "HSE06 against r²SCAN": {"on_each_member's_sign": {"agree": 3, "disagree": 0}, "on_each_pair's_order": {"agree": 3, "disagree": 0}, "mean_difference": -0.117, "mean_absolute_difference_as_percent_of_the_mean_size": 6.9, "mean_absolute_difference_in_changes_between_members_as_percent_of_their_mean_size": 1.7}, "PBEsol against r²SCAN": {"on_each_member's_sign": {"agree": 3, "disagree": 0}, "on_each_pair's_order": {"agree": 3, "disagree": 0}, "mean_difference": 0.0567, "mean_absolute_difference_as_percent_of_the_mean_size": 4.5, "mean_absolute_difference_in_changes_between_members_as_percent_of_their_mean_size": 37.9}}}, {"quantity": "the fall in the conductivity, as a mean over directions, at 300 K with 1e20 defects per cm³, in per cent", "methods_and_checks": ["Each value is from VASP's force constants in that method, our T-matrix for one defect, and phono3py's Boltzmann equation, with our own sum over the three lowest branches. HSE06 and PBEsol take part of their force constants from r²SCAN, so the three aren't independent. Scattering by free carriers is left out, and for dopants that give them the measured added resistivity is typically four times r²SCAN's. For other impurities r²SCAN's is typically off by a factor of 1.6, either way. Both missed our pass mark of 1.5. Defects nearly always lower the conductivity, so the tally of signs says little here."], "members": [{"member": "a charge of +2", "r²SCAN": 76.6, "HSE06": 77.3, "PBEsol": 76.3}, {"member": "a charge of +1", "note": "It's rough in every method, for a reason that its own record gives.", "r²SCAN": 82.1, "HSE06": 82.8, "PBEsol": 83.2}, {"member": "a charge of −1", "r²SCAN": 78.2, "HSE06": 78.7, "PBEsol": 77.7}], "agreement": {"margin": 1.0, "all methods": {"on_each_member's_sign": {"agree": 3, "disagree": 0}, "on_each_pair's_order": {"agree": 3, "disagree": 0}}, "HSE06 against r²SCAN": {"on_each_member's_sign": {"agree": 3, "disagree": 0}, "on_each_pair's_order": {"agree": 3, "disagree": 0}, "mean_difference": 0.633, "mean_absolute_difference_as_percent_of_the_mean_size": 0.8, "mean_absolute_difference_in_changes_between_members_as_percent_of_their_mean_size": 3.6}, "PBEsol against r²SCAN": {"on_each_member's_sign": {"agree": 3, "disagree": 0}, "on_each_pair's_order": {"agree": 3, "disagree": 0}, "mean_difference": 0.1, "mean_absolute_difference_as_percent_of_the_mean_size": 0.8, "mean_absolute_difference_in_changes_between_members_as_percent_of_their_mean_size": 29.1}}}, {"quantity": "the guest's mean stiffness against being moved alone, as a change in per cent from that of the atom that it replaces", "methods_and_checks": ["Each value is from VASP's force constants in that method, our T-matrix for one defect, and phono3py's Boltzmann equation, with our own sum over the three lowest branches. HSE06 and PBEsol take part of their force constants from r²SCAN, so the three aren't independent. Scattering by free carriers is left out, and for dopants that give them the measured added resistivity is typically four times r²SCAN's. For other impurities r²SCAN's is typically off by a factor of 1.6, either way. Both missed our pass mark of 1.5."], "members": [{"member": "a charge of +2", "r²SCAN": -14.0, "HSE06": -20.0, "PBEsol": -15.0}, {"member": "a charge of +1", "note": "It's rough in every method, for a reason that its own record gives.", "r²SCAN": -14.0, "HSE06": -18.0, "PBEsol": -15.0}, {"member": "a charge of −1", "r²SCAN": -17.0, "HSE06": -20.0, "PBEsol": -16.0}], "agreement": {"margin": 2.0, "all methods": {"on_each_member's_sign": {"agree": 3, "disagree": 0}, "on_each_pair's_order": {"agree": 0, "disagree": 0, "too_close_to_tell": 3}}, "HSE06 against r²SCAN": {"on_each_member's_sign": {"agree": 3, "disagree": 0}, "on_each_pair's_order": {"agree": 0, "disagree": 0, "too_close_to_tell": 3}, "mean_difference": -4.33, "mean_absolute_difference_as_percent_of_the_mean_size": 28.9, "mean_absolute_difference_in_changes_between_members_as_percent_of_their_mean_size": null}, "PBEsol against r²SCAN": {"on_each_member's_sign": {"agree": 3, "disagree": 0}, "on_each_pair's_order": {"agree": 0, "disagree": 0, "too_close_to_tell": 3}, "mean_difference": -0.333, "mean_absolute_difference_as_percent_of_the_mean_size": 6.7, "mean_absolute_difference_in_changes_between_members_as_percent_of_their_mean_size": null}}}]}